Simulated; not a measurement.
{"formula": "Ca2Ga2GeO7", "space_group": "P2_1", "property": "large polarons", "method": {"name": "r²SCAN, by Fröhlich's model and Feynman's solution of it, from the band masses, the Born charges and the vibrations at Γ", "program": "dft", "known_error": "In our tests on six simple semiconductors and halides, the electrons' coupling lay within 20% of the value that follows from measurements in five (listed by Devreese, arXiv:cond-mat/0004497) and was half of it in CuCl (whose measured phonon we took from memory), and holes, edges of d or f bands and compounds of Pb, Bi or Po weren't tested."}, "notes": ["Masses are in electron masses, at the polar phonons' energy from each band edge, and α is the Fröhlich coupling. The model leaves out short-range forces, which can trap a carrier whatever its α.", "Here k is in the reciprocal vectors of the cell that is given.", "The remaining notes are on the crystal's structure and ground state.", "The gap in r²SCAN is typically 20 to 30% too narrow, by our tests."], "caution": "Some of these results are doubtful; see the notes after them.", "values": {"electron_frohlich_coupling": 2.92, "electron_polaron_binding_meV": 136, "electron_polaron_mass_m_e": 0.74, "hole_frohlich_coupling": 10.7, "hole_polaron_binding_meV": null, "hole_polaron_mass_m_e": null, "mean_longitudinal_polar_phonon_meV": 45}, "structure": {"cell": {"a": 5.183, "b": 7.878, "c": 7.905, "beta": 91.38}, "sites": [["Ca", "2a", 0.004, 0, 0.3942], ["Ca", "2a", 0.0259, 0.317, 0.0704], ["Ga", "2a", 0.4695, 0.5233, 0.8966], ["Ga", "2a", 0.497, 0.6673, 0.2558], ["Ge", "2a", 0.4519, 0.812, 0.6072], ["O", "2a", 0.1869, 0.024, 0.1109], ["O", "2a", 0.2168, 0.3074, 0.3912], ["O", "2a", 0.2901, 0.3332, 0.8206], ["O", "2a", 0.2979, 0.5661, 0.0931], ["O", "2a", 0.2815, 0.7479, 0.4204], ["O", "2a", 0.2994, 0.0097, 0.6331], ["O", "2a", 0.3025, 0.6859, 0.7609]], "relaxed_in": "r²SCAN", "starting_structure": "a calculated one from the Materials Project"}, "ground_state": {"method": "r²SCAN", "program": "dft", "energy_above_hull_meV_per_atom": 23, "magnetic_order": "none"}, "notes_on_the_results": {"notes": ["ε∞ is 3.15 and ε₀ is 14.1, and 1/ε∞ − 1/ε₀, as a mean over directions, is 0.242. The longitudinal polar modes that screen most lie between 17 and 101 meV. One mean stands for them only roughly.", "Electrons, at Γ: the conductivity mass is 0.40, and α uses ⟨√m⟩² = 0.40. Summed over the polar modes, α is 2.92, and with a mean phonon of 45 meV the length √(ħ/2mω) is 14.5 Å. The polaron is bound by 136 meV, and its mass is 0.74.", "Holes, at the zone-boundary point k = (0.5, 0, 0): the conductivity mass is 4.9, and α uses ⟨√m⟩² = 5.2. Summed over the polar modes, α is 10.67, and with a mean phonon of 44 meV the length √(ħ/2mω) is 4.0 Å. The polaron is bound by 664 meV, and its mass is 960. The polaron's binding and mass count as no value, since so strongly coupled a carrier may well trap itself and hop, which a large polaron's model doesn't describe."]}, "run_times": {"this_property": ["r²SCAN DFPT Γ-point phonons, permittivity and Born charges with their ground state (24 atoms, 36 k-points, further k-points of its own for the field's response): 7 s on one H100 GPU.", "r²SCAN single point with band energies, 2 runs (24 atoms, 36 k-points, bands at 105 k-points): 23 to 30 s each on 16 vCPUs (AMD EPYC).", "Together these used 14 vCPU-minutes and 7 s of an H100."]}}